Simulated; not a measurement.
{"formula": "Na3P", "space_group": "P6_3/mmc", "property": "Seebeck coefficient against doping and temperature", "of": {"carriers": "electrons"}, "method": {"name": "Boltzmann equation at a constant relaxation time, on HSE06's bands with spin–orbit coupling, as our own script fitted them to its levels and r²SCAN's", "program": "The DFT code and BoltzTraP2 26.3.1", "known_error": "In our tests on 16 doped crystals with gaps under 1 eV in r²SCAN, it missed 66 measured coefficients by 20 μV/K in the median, and nine in ten by under 70. Our checks add no k-points between the lines that a note describes, so a value can occasionally be off by several times what they show, above all where many bands cross near an edge, as in a supercell."}, "notes": ["Each mass is that of one parabolic band with as many electrons and the same conductivity or Seebeck coefficient.", "The values without an axis are for grains of all orientations side by side.", "While one sign of carrier conducts, the coefficient depends on how the relaxation time changes with energy, and not on its length. The second set of values has scattering in proportion to the density of states, which in doped crystals missed measurements by more, nearly always falling short, and sometimes had the wrong sign.", "The highest power factor is sought among the dopings of 10¹⁷ to 10²¹ per cm³ that give the coefficient the carriers' own sign, and leave the Fermi level within 0.5 eV of the gap.", "Doping only moves the Fermi level in the static crystal's bands, which is crude at 10²¹ per cm³. Phonon drag and polarons are left out, and whether the crystal can be so doped or so heated isn't calculated."], "caution": "Some of these results are doubtful; see the notes after them.", "values": {"net_doping_per_cm3": [1e+18, 1e+19, 1e+20, 1e+21], "seebeck_coefficient_microvolt_per_K": {"300 K": [-239, -86, -24, null], "600 K": [-331, -152, -49, null], "900 K": [-387, -202, -73, null]}, "seebeck_coefficient_with_scattering_by_density_of_states_microvolt_per_K": {"300 K": [-191, -51, -5, null], "600 K": [-274, -101, -13, null], "900 K": [-325, -142, -23, null]}, "seebeck_coefficient_by_axis_microvolt_per_K": {"a": {"300 K": [-239, -86, -23, null], "600 K": [-330, -151, -47, null], "900 K": [-385, -200, -70, null]}, "c": {"300 K": [-241, -87, -26, null], "600 K": [-333, -154, -51, null], "900 K": [-390, -205, -76, null]}}, "conductivity_over_relaxation_time_1e18_per_ohm_m_s": {"300 K": [0.2, 1.8, 12, null], "600 K": [0.18, 1.7, 12, null], "900 K": [0.17, 1.6, 12, null]}, "conductivity_over_relaxation_time_by_axis_1e18_per_ohm_m_s": {"a": {"300 K": [0.19, 1.7, 11, null], "600 K": [0.17, 1.6, 11, null], "900 K": [0.16, 1.5, 11, null]}, "c": {"300 K": [0.21, 1.9, 14, null], "600 K": [0.19, 1.8, 14, null], "900 K": [0.18, 1.7, 14, null]}}, "undoped_seebeck_coefficient_microvolt_per_K": {"600 K": -752, "900 K": -485}, "undoped_seebeck_coefficient_with_scattering_by_density_of_states_microvolt_per_K": {"600 K": -853, "900 K": -545}, "undoped_seebeck_coefficient_by_axis_microvolt_per_K": {"a": {"600 K": -697, "900 K": -442}, "c": {"600 K": -858, "900 K": -566}}, "undoped_conductivity_over_relaxation_time_1e18_per_ohm_m_s": {"600 K": 0.00022, "900 K": 0.014}, "undoped_conductivity_over_relaxation_time_by_axis_1e18_per_ohm_m_s": {"a": {"600 K": 0.00022, "900 K": 0.013}, "c": {"600 K": 0.00023, "900 K": 0.014}}, "undoped_carriers_of_each_sign_per_cm3": {"600 K": 1100000000000000.0, "900 K": 7.7e+16}, "fermi_level_above_the_conduction_band_bottom_eV": {"300 K": [0.0, 0.11, 0.44, null], "600 K": [-0.06, 0.09, 0.43, null], "900 K": [-0.15, 0.05, 0.42, null]}, "conductivity_mass_in_electron_masses": {"300 K": [0.14, 0.16, 0.23, null], "600 K": [0.16, 0.17, 0.23, null], "900 K": [0.17, 0.18, 0.24, null]}, "seebeck_mass_in_electron_masses": {"300 K": [0.13, 0.14, 0.17, null], "600 K": [0.14, 0.14, 0.18, null], "900 K": [0.15, 0.15, 0.18, null]}, "highest_power_factor_over_relaxation_time_1e10_W_per_m_K2_s": {"300 K": 1.4, "600 K": 3.9, "900 K": 7.1}, "doping_at_that_power_factor_per_cm3": {"300 K": 4e+18, "600 K": 1e+19, "900 K": 3e+19}, "seebeck_coefficient_at_that_power_factor_microvolt_per_K": {"300 K": -131, "600 K": -135, "900 K": -134}, "gap_of_these_bands_eV": 1.08}, "structure": {"cell": {"a": 4.928, "c": 8.775}, "sites": [["Na", "2b", 0, 0, 0.25], ["Na", "4f", "1/3", "2/3", 0.5804], ["P", "2c", "1/3", "2/3", 0.25]], "relaxed_in": "r²SCAN", "starting_structure": "a measured one from the Crystallography Open Database"}, "ground_state": {"method": "r²SCAN", "program": "dft", "energy_above_hull_meV_per_atom": 0, "magnetic_order": "none"}, "notes_on_the_results": {"notes": ["The bands are r²SCAN's, corrected by a fit to HSE06's own levels at 40 k-points. Near the edges the fit misses a point that is left out of it by about 4 meV, on average.", "The bands have a gap of 1.08 eV, against a gap of 0.97 eV in r²SCAN with spin–orbit coupling.", "Within 0.3 eV of their bottom, the conduction bands have minima at Γ (one valley).", "The sums count the calculated bands' states within 1.2 eV of the band edges, with BoltzTraP2's limit on the Fermi function's argument (fd._FD_XMAX) set to 60. For the second set, our script finds the mean squared velocity at each energy in bins of 0.005 meV, on up to eight randomly shifted k-meshes.", "BoltzTraP2 interpolated the bands from 209 k-points that symmetry leaves distinct, and misses further points near the edges by about 1 meV. The crystal's lattice planes lie up to 8.8 Å apart, so each k-point near a band edge was put on a line of 20 across the zone, at right angles to those planes. As a check, the sums were repeated with lines of half as many, and with a Fourier series that is smoother from one line to the next, each time with other random shifts. That changes the given tables of Seebeck coefficients and conductivities by 2% or less, with a coefficient's size taken as at least 86 μV/K and at most 500.", "The undoped values hang on the gap, and the coefficient above all on the assumption that electrons and holes have the same relaxation time. At 600 and 900 K they hold only for a perfect crystal, since a real one's defects can outnumber so few carriers. At 300 K so few carriers cross the gap that they aren't given.", "A null Seebeck coefficient at one doping is where the Fermi level would lie over 0.5 eV beyond the gap, which wasn't calculated.", "The remaining notes are on the crystal's structure and ground state.", "At its size, the gap in r²SCAN is typically 20 to 40% too narrow, by our tests, and can be under half the real one."]}, "run_times": {"this_property": ["r²SCAN+SOC single point with band energies, 3 runs (8 atoms, 144 k-points): from 7 s (bands at 49 k-points) to 8 s (bands at 30 k-points) on 16 vCPUs (AMD EPYC), summing to 22 s.", "r²SCAN+SOC single point with band energies (8 atoms, 144 k-points, bands at 8 k-points): 11 s on 4 vCPUs (AMD EPYC).", "Gaussian-process model of a hybrid's correction to the bands, 3 runs: 1 s each on 4 vCPUs (Intel Xeon), summing to 3 s.", "HSE06+SOC single point with band energies, 2 runs (8 atoms, 48 k-points, light settings): 69 s (bands at 14 k-points) and 84 s (bands at 18 k-points) on 16 vCPUs (AMD EPYC).", "r²SCAN+SOC single point with band energies (8 atoms, 144 k-points, bands at 154 k-points): 22 s on 16 vCPUs (Intel Xeon).", "BoltzTraP2, band interpolation and Boltzmann transport, 3 runs (8 atoms, 6 bands): from 9 s (144 irreducible k-points) to 13 s (209 irreducible k-points) on 4 vCPUs (AMD EPYC), summing to 34 s.", "BoltzTraP2, band interpolation and search for valleys (8 atoms, 6 bands, 61 irreducible k-points): 2 s on 4 vCPUs (AMD EPYC).", "Together these used 56 vCPU-minutes."]}}